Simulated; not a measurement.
{"film": "CoSi", "face": "CoSi(100)", "precursor": "CoCp(CO)2", "co_reactants": ["SiH3N(CH3)2"], "abbreviations": {"CpH": "cyclopentadiene, C5H6", "Cp": "cyclopentadienyl, C5H5"}, "about": "A calculated cycle of thermal atomic layer deposition (ALD), in growth on one face of the film itself, so it says nothing of nucleation on another material. Its values are calculated, and use a measurement only where they say so. The precursor and the process may never have been tried, and volatility wasn't calculated. * marks an adsorbed species, (g) a gas and (s) a solid. Formulas show which atoms are joined, and no multiple bonds.", "caveat": "In rev-vdW-DF2's tests of this slab with Cl, CO and an adatom, a finer k-mesh than the energies' moved an energy of adsorption by up to 0.008 eV (0.5%), a wider cell (where the site was the same) by 0.005 eV (0.3%), and more held layers by 0.01 eV (0.7%), where the percentages are of those energies' mean size. The clean slab has no moment in rev-vdW-DF2, but r²SCAN+rVV10 has a magnetic state that is 20 meV an atom lower, which isn't used.", "series": ["Thermal ALD on CoSi(100) with SiH3N(CH3)2, in which the metal's precursor changes", "Thermal ALD on CoSi(100) from CoCp(CO)2, in which the co-reactant changes", "Thermal ALD from CoCp(CO)2 and SiH3N(CH3)2, in which the film or its face changes"], "conditions": "CoCp(CO)2 at 10 Pa for 2 s, then SiH3N(CH3)2 at 100 Pa for 10 s, each followed by 5 s in vacuum.", "method": {"slab": "The slab was cut from the crystal at rev-vdW-DF2's lattice (a = 4.419 Å), and is 7.5 Å thick, with its lowest 50% of atoms held and Co and Si outermost. In rev-vdW-DF2 it had the lowest surface energy, by only 1 to 3%, of 29 endings of 6 low-index faces that aren't polar, each in its smallest cell, at chemical potentials midway between those of the film's equilibria with its two neighbouring solids.", "dft": "Plane-wave PAW DFT in our DFT code. Each adsorbed fragment and each step was calculated alone on a slab about 11 to 14 Å wide. Learned potentials proposed poses and paths, and rev-vdW-DF2 gave the structures and the adsorbates' harmonic vibrations. r²SCAN+rVV10, optB88-vdW and RPBE are single points on those. optB88-vdW is close kin to rev-vdW-DF2, so their agreement shows little. RPBE has no dispersion, and can leave a molecule unbound on those structures, which acts as a false barrier to its landing, so its kinetics means little for bulky precursors. r²SCAN+rVV10 would make this slab a magnet, so for states with a moment it ran without spin, and rev-vdW-DF2's change with spin was added. ", "network": "The steps were listed by rule: the loss of each ligand, the scissions of small fragments, chosen transfers of H and of ligands, and the ways to volatile products. A step outside that list may be faster. A metal complex or silane that any of our cycles doses is taken only in the pose in which it lands, even where a step makes it on the face. Some have a form that is lower by 0.2 to about 2 eV, so such a step can be far too slow. A larger ligand breaks down only by the one or two routes that a rough search with the learned potential PET-MAD found easiest, and takes H in one order. That choice matters: for one Ru precursor, adding other cycles' carbon fragments cut the growth 7 to 600 times, and the precursor's own deposition thousands of times.", "rates": "Harmonic transition-state theory, on the adsorbates' own modes less a saddle's lowest, with those under 50 cm⁻¹ raised to that, and ideal gases with their full entropy. There's no tunnelling, and equivalent paths count once. Diffusion and a molecule's landing in its adsorbed state are assumed to have no barrier. An atom joins or leaves a solid, with no barrier, as a bare adatom. On a flat face a lone one usually lies well above the solid, so the last ligand may leave more easily at a real step or island. A metal atom can also do so with one of the face's O, as at a kink, and in a further run with one halogen. Either can give etching, which may or may not be real. Where DFT's layers of a compound film's own elements, or of Al or Zn, gather into islands, atoms also pass straight between those and the solids, which can speed etching as well as growth, though a step's values are a lone adatom's. Other atoms first have to leave theirs.", "simulation": "Our own mean-field rate equations, with 15 sites a nm² and nothing fitted to measurements, ran from the clean face for up to 100 cycles. Residues can go on building up for thousands, so even a growth that isn't marked as still changing may later fall, or stop. By-products never return, one with a metal, Si or B but no C or H leaves no faster than its vapour pressure in that functional allows (where it isn't also a reactant, and the calculated solids and 100 Pa of O2 can make it up; RPBE's is often many powers of ten above the others', and can give false etching), and the face keeps its structure. In a cycle, residues stay on top and block the face, and a solid that their chemical potentials favour is only noted. The precursor was also run by itself, on the steps that all its cycles on this face share, and once more with its metal's carbides, nitrides, oxides and phosphides free to grow and one atomic layer of the film within reach. Any carbon of its own can also become graphite, with no barrier, in a third such run, and in no other. In those three its own O, and its N except on a nitride, are crowded as its other fragments are. No other solid has a surface of its own, so the model can miss the growth of an oxide that ends a real window. The cycles ended sooner only where they repeated exactly, or were very slow to integrate. Any others are marked as still changing if their deposit varied by over 5% plus 0.005 atoms a nm² in the last 30, unless they swing. A swing's mean can depend on the time steps. The metal and each calculated compound of the film's two elements can grow, with no barrier to nucleation or to mixing, though a bare metal atom reaches a compound only through its pure solid, and one atomic layer of the earlier film can react in each cycle, or in the whole of a reactant's run by itself. Many windows rest on that depth. Si or B that nothing takes up stays adsorbed, so its dose limits itself by assumption. Bare foreign adatoms that are under 1e-20 a site name no solid, unless the face also holds islands of them, or bare carbon chains.", "crowding": "A fragment's binding weakens as in DFT's layers of it, or of one with the same two or more atoms other than H, and steeply beyond the densest, which a small cell can make too sharp for a large ligand. Any other, and NH3, is raised by the layer's spreading pressure times its van der Waals footprint, and if it's volatile by at most its binding. Any attraction in DFT's layers is left out, unless single atoms gather into islands. A gas with a calculated vapour pressure counts as volatile above 1e-4 Pa, a sharp switch that can itself start or stop the growth. Only this cycle's own layers lend their curves, so another cycle on this face may crowd the same fragment differently. A molecule that may lie on top of the layer takes almost no room, so one that evaporates slowly can pile up past a layer. A metal complex's saddle is raised as its reactants are, and any other by the mean of its two sides. There are no hydrogen bonds between unlike species, so NH3 and H2O are hindered too much. In 5678 of our rev-vdW-DF2 calculations of a fragment or a saddle in a layer of another, made after this rule was chosen, the mean rise was 0.52 eV, and 0.80 eV by this rule, whose mean error was 0.50 eV (77% of the rises' mean size). 40% of those layers were of O, CO, Cl or F, and 75% on pure metals. A full layer can jam, since a step's products need their whole size in it, which can give a false lack of growth. Growth can be very sensitive to those sizes: making one residue 7% smaller cut one cycle's a hundredfold, and giving fragments that differ only in H their own sizes, in place of one, moved some onsets by over 200 K, in several functionals alike. The model also assumes that H crowds only H, that bare metal atoms crowd only each other, that a co-reactant's own O, N, halogen, Si, B, Al or Zn species crowd only each other (but for O beside a halide or oxide precursor), and that all the rest crowd each other. In DFT's layers those groups do crowd each other. The assumption stands in for a real layer's defects and for reactions on top of it, so the groups' amounts can add up to more than a real face holds. One further run has a single group. Where a layer was calculated in two cells, and its lone fragment binds more strongly in the wider one than in the narrower, that gain is left out, as is any smaller repulsion."}, "checks_against_measurements": ["This model missed our pass mark against published processes (70% of each outcome right, and temperatures within 50 K, better than guessing their median and 75% in order). So did an earlier version, whose cases guided its changes. It ran at its own doses, on flat faces, and is fitted to no case, but wasn't built blind to any. Growth counted, self-limited or not, at any temperature that the paper tried, unless one foreign solid stayed favoured. The figures are rev-vdW-DF2's. Its new cases are too few for a pass. Of 6 processes that grew the metal, it grew it in 3, but all of those are just old cases with one more dose. In 6 that grew an oxide or a nitride, it grew no metal, but nothing else either. For 7 precursors, its temperatures of decomposition were a mean 219 K from the published ones (42% of the absolute temperature; +162 K with its sign), or 120 K (23%; +40 K) if their carbon can become graphite, against 85 K for guessing their median. Many of the published ones are only upper bounds, and one is disputed. On the old cases, which are no test of the changes, it grew the metal in 19 of the 24 that did (RPBE in 4, and rev-vdW-DF2 in 2 if every adsorbate crowds every other), and wrongly in 3 of the 11 that didn't. It was off by 78 K (16%; +58 K) in 18 lowest reported temperatures of growth, against 47 K for guessing, and by 267 K (50%; +255 K) in 8 of decomposition, or 126 K (24%; +37 K) with graphite, against 86 K. Temperatures outside 50 to 650 °C count as those ends, and without graphite 9 of the 15 precursors didn't decompose below 650 °C. Most of the processes that grew the metal burn the ligands of Ru, Rh or Ir, and none confirms the model's growth from a chloride, or of a silicide or an aluminide.", "Against the tabulated enthalpies of 26 whole reactions of 12 precursors (halides, carbonyls and RuO₄), for each molecule of precursor, the mean absolute error was 1.57 eV (47% of the mean size) in rev-vdW-DF2, 1.59 (47%) in r²SCAN+rVV10, 1.94 (57%) in optB88-vdW and 1.76 (52%) in RPBE. Every one was too far uphill in every method, so the methods' spread doesn't show this error. VASP repeated three of them in all but RPBE, and was a further 0.05 to 0.36 eV uphill (2% to 13% of the error). In rev-vdW-DF2, 93 differences between them of over 0.3 eV (5.1 on average) were 15% off, and 95% had the right sign. So rev-vdW-DF2 missed our pass mark (0.5 eV and 15%). For 3 that burn two precursors' ligands, the mean absolute error was 5.53 eV (8.9% of the mean size) in rev-vdW-DF2, 4.46 (7.1%) in r²SCAN+rVV10, 5.67 (9.1%) in optB88-vdW and 4.88 (7.8%) in RPBE. So rev-vdW-DF2 missed our pass mark (the same).", "Against 15 barriers of small molecules on Ru, Rh, Ir and NiAl, derived from measurements (three are those of functionals that match molecular beams, one of them RPBE), the mean absolute error was 0.41 eV (46% of the mean size) in rev-vdW-DF2, 0.50 (55%) in r²SCAN+rVV10, 0.35 (39%) in optB88-vdW and 0.16 (18%) in RPBE. On average rev-vdW-DF2 put the 7 from the gas 0.56 eV (77%) too low, the 5 splittings on the surface 0.29 eV (31%) too low and the 3 recombinations 0.28 eV (22%) too high. In rev-vdW-DF2, 29 differences between them of over 0.2 eV (0.87 on average) were 58% off, and 86% had the right sign. So rev-vdW-DF2 missed our pass mark (0.2 eV and 25%, with differences under 50% off and 85% right in sign). RPBE met it. Trends between faces are barely tested. No measured case had a halogen, a precursor or a large ligand, or was on Mo or a silicide.", "Against 9 binding energies of H, O and small molecules on Ru, Rh and Ir, derived from measurements, the mean absolute error was 0.33 eV (29% of the mean size) in rev-vdW-DF2, 0.49 (43%) in r²SCAN+rVV10, 0.33 (29%) in optB88-vdW and 0.29 (25%) in RPBE. In rev-vdW-DF2, all of them were too strong. RPBE's error is mostly that of NH₃ and two alkanes, which it binds too weakly or not at all. In rev-vdW-DF2, 7 differences between them of over 0.2 eV (0.61 on average) were 25% off, and 100% had the right sign. So rev-vdW-DF2 missed our pass mark (0.2 eV and 25%, with differences under 50% off and 85% right in sign). Trends between faces are barely tested. No measured case had a halogen, a precursor or a large ligand, or was on Mo or a compound."], "this_network": {"fragments": 103, "steps": {"with a saddle": 148, "with no saddle on their lowest proposed path": 5, "with an estimated top": 3}, "layers": 22}, "how_steps_are_given": "Each functional's list is the reaction energy and the barrier (electronic, in eV), and log10 of the rate constant per second at 200, 300 and 400 °C. All are for the bare face, and count from reactants that lie apart, so crowding changes them. A rate is the constant times each reactant's coverage, and a landing's is for one site at its dose's pressure. The bonds and the prefactor are rev-vdW-DF2's, and the prefactor goes with the electronic barrier at 300 °C. The lists of fastest steps rank only scissions, chosen transfers and desorption, and not additions or most other reverse steps, which may be faster.", "cycle": {"simulation": "rev-vdW-DF2's at 425 °C", "outcome": "self-limited growth, off the film's composition, with solid C favoured", "its last cycle's balance for each Co atom, to two figures, without traces but with side reactions, which an endless supply of gas can make huge": "CoCp(CO)2(g) + 2 SiH3N(CH3)2(g) → CoSi2(s) + 0.78 CH3NCH2(g) + 3.1 C2H2(g) + 1.2 HCN(g) + 2 CO(g) + 5.8 H2(g)", "route": "One closed route along that cycle's net flows, for one unit of CoSi2. Others run beside it, so its net reaction needn't be the balance.", "net": {"reaction": "CoCp(CO)2(g) + 2 SiH3N(CH3)2(g) → CoSi2(s) + 2 CH3NCH2(g) + 5/2 C2H2(g) + 2 CO(g) + 4 H2(g)", "electronic energy, and free energy at 200, 300 and 400 °C with each gas at 1 bar, in eV": {"rev-vdW-DF2": [8.19, 2.5, 1.49, 0.46], "r²SCAN+rVV10": [8.84, 3.16, 2.14, 1.11], "optB88-vdW": [8.25, 2.56, 1.54, 0.52], "RPBE": [7.45, 1.76, 0.74, -0.28]}, "agreement": "The functionals agree on the sign at 300 °C, where they differ by up to 1.40 eV, or 95% of its mean size.", "by_other_methods": {"about": "Enthalpy at 298 K, partly from measurement. The gases and the solid's free atoms are in each method, in Gaussians, with rev-vdW-DF2's vibrations. The atoms condense by their elements' measured enthalpies of sublimation (CRC Handbook, 2000), and a compound forms from its elements in rev-vdW-DF2. It has no spin–orbit coupling, whose lowering of a heavy atom would put deposition further downhill. No rate or simulation uses it. Against the tabulated enthalpies of 12 reductions of gaseous halides and oxides by H₂, the mean absolute error was 0.46 eV (20% of the mean size) in ωB97M-V, 0.55 (23%) in ωB97M(2) and 0.35 (15%) in CCSD(T). So ωB97M-V missed our pass mark (0.5 eV and 15%). On the 26 reactions by which the slabs' methods were checked, the mean absolute error was 0.72 eV (21% of the mean size) in ωB97M-V, 0.85 (25%) in ωB97M(2) and 0.32 (9.4%) in CCSD(T). On the 3 that burn ligands, the mean absolute error was 1.68 eV (2.7% of the mean size) in ωB97M-V, 1.68 (2.7%) in ωB97M(2) and 0.32 (2.1%) in CCSD(T) (on the 1 that gave a value). No scored case had Rh or Ir. The double hybrid ωB97M(2) can break down on Ni and Co complexes: it gives 4.0 eV for Ni(CO)4 → Ni + 4 CO, over twice CCSD(T)'s 1.9. No scored case had Co.", "enthalpy_at_25_°C_eV": {"ωB97M-V": 5.78, "ωB97M(2)": 8.69}}}, "doses": [{"dose": "CoCp(CO)2", "sum": "CoCp(CO)2(g) + 1/2 C2* + 2 Si* → CoSi2(s) + 3/2 C2H2(g) + CHCHC* + 2 CO(g)", "steps": [{"step": "CoCp(CO)2(g) → CoCp(CO)2*", "rev-vdW-DF2": [-2.22, 0.0, 3.8, 3.7, 3.7], "r²SCAN+rVV10": [-2.5, 0.0, 3.8, 3.7, 3.7], "optB88-vdW": [-2.27, 0.0, 3.8, 3.7, 3.7], "RPBE": [-0.79, 0.0, 3.8, 3.7, 3.7]}, {"step": "CoCp(CO)2* → Co(cyclo[CCHCHCHCH])(CO)2* + H*", "rev-vdW-DF2": [-0.24, 0.12, 12.7, 12.7, 12.7], "r²SCAN+rVV10": [-0.3, 0.07, 13.0, 13.1, 13.0], "optB88-vdW": [-0.17, 0.24, 11.4, 11.6, 11.8], "RPBE": [-0.13, 0.34, 10.4, 10.8, 11.1], "bonds_at_the_saddle": "C–H 1.51 Å", "log10_prefactor": 13.7}, {"step": "Co(cyclo[CCHCHCHCH])(CO)2* → Co(CO)2* + cyclo[CCHCHCHCH]*", "note": "Its top isn't a converged saddle, but is held where a learned potential's was.", "rev-vdW-DF2": [0.09, 0.88, 5.2, 6.8, 7.9], "r²SCAN+rVV10": [0.19, 1.15, 2.4, 4.5, 5.9], "optB88-vdW": [0.13, 0.83, 5.8, 7.3, 8.3], "RPBE": [0.2, 0.83, 5.8, 7.3, 8.3], "log10_prefactor": 14.6}, {"step": "cyclo[CCHCHCHCH]* → cyclo[CCCHCHCH]* + H*", "rev-vdW-DF2": [0.58, 0.73, 7.0, 8.0, 8.8], "r²SCAN+rVV10": [0.56, 0.69, 7.5, 8.4, 9.1], "optB88-vdW": [0.7, 0.89, 5.3, 6.6, 7.6], "RPBE": [0.79, 3.9, 5.5, 6.6], "bonds_at_the_saddle": "C–H 1.80 Å", "log10_prefactor": 14.5}, {"step": "cyclo[CCCHCHCH]* → CHCHCCCH*", "rev-vdW-DF2": [0.08, 1.25, 0.6, 2.8, 4.4], "r²SCAN+rVV10": [0.0, 1.3, 0.1, 2.4, 4.0], "optB88-vdW": [0.1, 1.31, 0.0, 2.4, 4.0], "RPBE": [0.04, 1.34, -0.3, 2.1, 3.8], "bonds_at_the_saddle": "C–C 2.25 Å", "log10_prefactor": 13.9}, {"step": "CHCHCCCH* → CHCHC* + CHC*", "rev-vdW-DF2": [0.75, 1.19, 1.1, 3.3, 4.8], "r²SCAN+rVV10": [0.73, 1.21, 0.9, 3.1, 4.7], "optB88-vdW": [0.63, 1.11, 2.0, 4.0, 5.4], "RPBE": [0.61, 1.19, 1.1, 3.3, 4.8], "bonds_at_the_saddle": "C–C 2.17 Å", "log10_prefactor": 13.8}, {"step": "Co(CO)2* → Co(CO)* + CO*", "note": "Its lowest proposed path had no saddle. Any further barrier is the height of a pose on that path over the lowest one.", "rev-vdW-DF2": [0.09, 9.2, 10.0, 10.6], "r²SCAN+rVV10": [0.05, 0.36, 9.4, 10.2, 10.8], "optB88-vdW": [0.11, 0.35, 9.5, 10.3, 10.8], "RPBE": [0.04, 0.32, 9.9, 10.6, 11.1], "log10_prefactor": 13.4}, {"step": "Co(CO)* → Co* + CO*", "note": "Its lowest proposed path had no saddle. Any further barrier is the height of a pose on that path over the lowest one.", "rev-vdW-DF2": [0.09, 7.7, 8.4, 9.0], "r²SCAN+rVV10": [0.12, 0.37, 8.2, 8.9, 9.3], "optB88-vdW": [0.06, 0.39, 7.9, 8.6, 9.1], "RPBE": [-0.01, 0.46, 7.2, 8.1, 8.7], "log10_prefactor": 12.1}, {"step": "C2* + H* → CHC*", "times": "1/2", "rev-vdW-DF2": [-0.45, 9.4, 10.1, 10.6], "r²SCAN+rVV10": [-0.34, 9.4, 10.1, 10.6], "optB88-vdW": [-0.58, 0.42, 9.0, 9.8, 10.3], "RPBE": [-0.64, 0.43, 8.8, 9.6, 10.2], "bonds_at_the_saddle": "C–H 1.66 Å", "log10_prefactor": 13.4}, {"step": "CHC* + H* → C2H2*", "times": "3/2", "rev-vdW-DF2": [-0.6, 0.18, 10.6, 10.9, 11.1], "r²SCAN+rVV10": [-0.57, 0.17, 10.8, 11.1, 11.3], "optB88-vdW": [-0.53, 0.3, 9.3, 9.9, 10.3], "RPBE": [-0.45, 0.52, 7.1, 8.0, 8.7], "bonds_at_the_saddle": "C–H 1.78 Å", "log10_prefactor": 12.5}, {"step": "C2H2* → C2H2(g)", "times": "3/2", "rev-vdW-DF2": [2.07, 2.07, -4.1, -0.4, 2.2], "r²SCAN+rVV10": [2.26, 2.26, -6.2, -2.1, 0.7], "optB88-vdW": [1.93, 1.93, -2.7, 0.8, 3.2], "RPBE": [1.34, 1.34, 3.7, 6.0, 7.7], "log10_prefactor": 17.8}, {"step": "CO* → CO(g)", "times": "2", "rev-vdW-DF2": [2.08, 2.08, -5.6, -1.9, 0.6], "r²SCAN+rVV10": [2.26, 2.26, -7.5, -3.5, -0.7], "optB88-vdW": [2.04, 2.04, -5.2, -1.6, 0.9], "RPBE": [1.72, 1.72, -1.7, 1.3, 3.4], "log10_prefactor": 16.4}, {"step": "Co* → Co(s)", "note": "r²SCAN+rVV10's energy is left out, since the adatom's borrowed change with spin wouldn't cancel against the solid's own. That functional's simulation still uses it.", "reaction_energy_eV": {"rev-vdW-DF2": -1.12, "optB88-vdW": -1.08, "RPBE": -0.96}}, {"step": "1/2 Co(s) + Si* → 1/2 CoSi2(s)", "times": "2", "reaction_energy_eV": {"rev-vdW-DF2": -0.59, "r²SCAN+rVV10": -0.55, "optB88-vdW": -0.58, "RPBE": -0.57}}]}, {"dose": "SiH3N(CH3)2", "sum": "2 SiH3N(CH3)2(g) + CHCHC* → 2 CH3NCH2(g) + C2H2(g) + 4 H2(g) + 1/2 C2* + 2 Si*", "steps": [{"step": "SiH3N(CH3)2(g) → SiH3N(CH3)2*", "times": "2", "rev-vdW-DF2": [-2.05, 0.0, 5.0, 4.9, 4.9], "r²SCAN+rVV10": [-2.34, 0.0, 5.0, 4.9, 4.9], "optB88-vdW": [-1.97, 0.0, 5.0, 4.9, 4.9], "RPBE": [-0.81, 0.0, 5.0, 4.9, 4.9]}, {"step": "SiH3N(CH3)2* → SiH2N(CH3)2* + H*, with no saddle by assumption", "times": "2", "note": "Many starts of SiH3N(CH3)2* fell apart as they relaxed on the learned potential PET-MAD, so the simulation lets it split and rejoin with no saddle, beside any path that has one. DFT didn't test that.", "reaction_energy_eV": {"rev-vdW-DF2": -0.26, "optB88-vdW": -0.12, "RPBE": -0.17}}, {"step": "SiH2N(CH3)2* → SiHN(CH3)2* + H*", "times": "2", "rev-vdW-DF2": [0.32, 9.6, 10.3, 10.8], "r²SCAN+rVV10": [0.36, 0.51, 8.4, 9.3, 10.0], "optB88-vdW": [0.31, 0.39, 9.8, 10.4, 10.9], "RPBE": [0.28, 0.33, 10.4, 11.0, 11.4], "bonds_at_the_saddle": "Si–H 2.36 Å", "log10_prefactor": 13.9}, {"step": "SiHN(CH3)2* → SiN(CH3)2* + H*", "times": "2", "rev-vdW-DF2": [0.36, 0.36, 9.7, 10.4, 10.9], "r²SCAN+rVV10": [0.51, 0.51, 8.1, 9.1, 9.8], "optB88-vdW": [0.37, 9.6, 10.4, 10.9], "RPBE": [0.31, 0.31, 10.2, 10.9, 11.3], "bonds_at_the_saddle": "Si–H 2.42 Å", "log10_prefactor": 13.6}, {"step": "SiN(CH3)2* → N(CH3)2* + Si*", "times": "2", "note": "Its lowest proposed path had no saddle. Any further barrier is the height of a pose on that path over the lowest one.", "rev-vdW-DF2": [-0.2, 0.32, 11.2, 11.8, 12.2], "r²SCAN+rVV10": [-0.23, 0.29, 11.5, 12.0, 12.4], "optB88-vdW": [-0.2, 0.29, 11.5, 12.0, 12.4], "RPBE": [-0.22, 0.28, 11.6, 12.1, 12.5], "log10_prefactor": 14.6}, {"step": "N(CH3)2* → CH3NCH2* + H*", "times": "2", "rev-vdW-DF2": [0.25, 0.79, 5.8, 7.0, 7.9], "r²SCAN+rVV10": [0.19, 0.74, 6.2, 7.4, 8.2], "optB88-vdW": [0.32, 0.9, 4.6, 6.1, 7.1], "RPBE": [0.37, 0.93, 4.3, 5.8, 6.9], "bonds_at_the_saddle": "C–H 1.67 Å", "log10_prefactor": 13.9}, {"step": "CH3NCH2* → CH3NCH2(g)", "times": "2", "rev-vdW-DF2": [1.88, 1.88, -1.0, 2.3, 4.6], "r²SCAN+rVV10": [2.12, 2.12, -3.5, 0.2, 2.8], "optB88-vdW": [1.84, 1.84, -0.6, 2.6, 4.9], "RPBE": [0.9, 0.9, 9.4, 10.9, 11.9], "log10_prefactor": 18.8}, {"step": "CHCHC* → CHC* + CH*", "rev-vdW-DF2": [0.82, 1.8, -5.2, -1.9, 0.4], "r²SCAN+rVV10": [0.73, 1.83, -5.5, -2.2, 0.2], "optB88-vdW": [0.71, 1.74, -4.5, -1.4, 0.9], "RPBE": [0.78, 1.8, -5.1, -1.9, 0.4], "bonds_at_the_saddle": "C–C 1.90 Å", "log10_prefactor": 13.9}, {"step": "CHCHC* + CH* → CHCHCHC*", "times": "1/2", "rev-vdW-DF2": [-0.61, 0.88, 3.7, 5.3, 6.5], "r²SCAN+rVV10": [-0.52, 1.01, 2.3, 4.2, 5.5], "optB88-vdW": [-0.63, 0.82, 4.3, 5.9, 6.9], "RPBE": [-0.5, 0.95, 2.9, 4.7, 6.0], "bonds_at_the_saddle": "C–C 2.04 Å", "log10_prefactor": 13.1}, {"step": "CHCHCHC* + CH* → CHCHCHCCH*", "times": "1/2", "rev-vdW-DF2": [0.15, 1.43, -1.4, 1.3, 3.2], "r²SCAN+rVV10": [0.32, 1.68, -4.0, -0.9, 1.3], "optB88-vdW": [0.19, 1.47, -1.7, 1.0, 2.9], "RPBE": [0.05, 1.24, 0.7, 3.0, 4.6], "bonds_at_the_saddle": "C–C 2.10 Å", "log10_prefactor": 13.9}, {"step": "CHC* → C2* + H*", "times": "1/2", "rev-vdW-DF2": [0.45, 0.83, 5.3, 6.6, 7.5], "r²SCAN+rVV10": [0.34, 0.72, 6.4, 7.6, 8.4], "optB88-vdW": [0.58, 1.0, 3.5, 5.1, 6.3], "RPBE": [0.64, 1.08, 2.6, 4.4, 5.7], "bonds_at_the_saddle": "C–H 1.66 Å", "log10_prefactor": 13.9}, {"step": "CHCHCHCCH* + H* → CHCHCHCHCH*", "times": "1/2", "rev-vdW-DF2": [-0.5, 0.33, 9.7, 10.4, 10.9], "r²SCAN+rVV10": [-0.44, 0.45, 8.4, 9.3, 10.0], "optB88-vdW": [-0.64, 0.27, 10.4, 10.9, 11.3], "RPBE": [-0.82, 0.14, 11.8, 12.1, 12.3], "bonds_at_the_saddle": "C–H 1.64 Å", "log10_prefactor": 13.3}, {"step": "CHCHCHCHCH* → (Cp)*", "times": "1/2", "rev-vdW-DF2": [-0.24, 0.84, 4.6, 6.1, 7.2], "r²SCAN+rVV10": [-0.14, 0.94, 3.5, 5.2, 6.4], "optB88-vdW": [-0.25, 0.84, 4.6, 6.1, 7.2], "RPBE": [0.77, 5.3, 6.7, 7.7], "bonds_at_the_saddle": "C–C 2.30 Å", "log10_prefactor": 13.5}, {"step": "(Cp)* → cyclo[CCHCHCHCH]* + H*", "times": "1/2", "rev-vdW-DF2": [0.32, 1.12, 2.5, 4.3, 5.6], "r²SCAN+rVV10": [0.24, 1.03, 3.4, 5.1, 6.2], "optB88-vdW": [0.4, 1.32, 0.3, 2.5, 4.0], "RPBE": [0.44, 1.47, -1.2, 1.2, 3.0], "bonds_at_the_saddle": "C–H 1.81 Å", "log10_prefactor": 14.1}, {"step": "cyclo[CCHCHCHCH]* → cyclo[CCCHCHCH]* + H*", "times": "1/2", "values": "as above"}, {"step": "cyclo[CCCHCHCH]* → CHCHCCCH*", "times": "1/2", "values": "as above"}, {"step": "CHCHCCCH* → CHCHC* + CHC*", "times": "1/2", "values": "as above"}, {"step": "CHC* + H* → C2H2*", "values": "as above"}, {"step": "C2H2* → C2H2(g)", "values": "as above"}, {"step": "2 H* → H2*", "times": "4", "rev-vdW-DF2": [-0.21, 0.22, 11.6, 12.0, 12.3], "r²SCAN+rVV10": [-0.26, 0.16, 12.2, 12.5, 12.7], "optB88-vdW": [-0.2, 0.26, 11.1, 11.6, 11.9], "RPBE": [-0.21, 0.26, 11.1, 11.6, 11.9], "bonds_at_the_saddle": "H–H 1.97 Å", "log10_prefactor": 13.9}, {"step": "H2* → H2(g)", "times": "4", "rev-vdW-DF2": [0.66, 0.66, 8.5, 9.6, 10.3], "r²SCAN+rVV10": [0.83, 0.83, 6.6, 8.0, 9.0], "optB88-vdW": [0.59, 0.59, 9.2, 10.2, 10.8], "RPBE": [0.44, 0.44, 10.8, 11.5, 11.9], "log10_prefactor": 15.3}]}]}, "competing_reactions": {"fastest_steps_of_each_reactant_and_ligand": {"CoCp(CO)2*": [{"step": "CoCp(CO)2* → Co(cyclo[CCHCHCHCH])(CO)2* + H*", "values": "as above"}, {"step": "CoCp(CO)2* → CoCp(CO)* + CO*", "rev-vdW-DF2": [-1.27, 0.24, 10.6, 10.9, 11.2], "r²SCAN+rVV10": [-1.41, 0.32, 9.7, 10.2, 10.6], "optB88-vdW": [-1.16, 0.36, 9.3, 9.9, 10.3], "RPBE": [-1.19, 0.53, 7.5, 8.4, 9.0], "bonds_at_the_saddle": "Co–C 2.40 Å", "log10_prefactor": 13.1}, {"step": "CoCp(CO)2* → Co(CO)2* + (Cp)*", "note": "Its lowest proposed path only rose, with no saddle, so the barrier is a lower bound for that path.", "rev-vdW-DF2": [-0.47, 0.7, 6.1, 7.2, 8.1], "r²SCAN+rVV10": [-0.35, 0.83, 4.7, 6.1, 7.1], "optB88-vdW": [-0.43, 0.66, 6.5, 7.5, 8.3], "RPBE": [0.86, 4.4, 5.9, 6.9], "log10_prefactor": 13.4}, {"step": "CoCp(CO)2* → CoCp(CO)2(g)", "rev-vdW-DF2": [2.22, 2.22, -4.8, -0.8, 2.0], "r²SCAN+rVV10": [2.5, 2.5, -7.7, -3.2, -0.1], "optB88-vdW": [2.27, 2.27, -5.3, -1.2, 1.6], "RPBE": [0.79, 0.79, 10.5, 11.8, 12.7], "log10_prefactor": 18.7}], "SiH3N(CH3)2*": [{"step": "SiH3N(CH3)2* → SiH2N(CH3)2* + H*", "rev-vdW-DF2": [-0.26, 0.07, 12.8, 12.9, 12.9], "r²SCAN+rVV10": [0.09, 12.6, 12.7, 12.8], "optB88-vdW": [-0.12, 0.09, 12.6, 12.7, 12.8], "RPBE": [-0.17, 0.08, 12.7, 12.8, 12.9], "bonds_at_the_saddle": "Si–H 2.26 Å", "log10_prefactor": 13.5}, {"step": "SiH3N(CH3)2* → N(CH3)2* + SiH3*", "rev-vdW-DF2": [-0.02, 2.3, 4.2, 5.5], "r²SCAN+rVV10": [-0.06, 1.12, 1.3, 3.3, 4.7], "optB88-vdW": [0.06, 1.03, 2.2, 4.1, 5.4], "RPBE": [-0.05, 1.05, 2.0, 3.9, 5.2], "bonds_at_the_saddle": "N–Si 2.64 Å", "log10_prefactor": 13.1}, {"step": "SiH3N(CH3)2* → SiH3N(CH3)2(g)", "rev-vdW-DF2": [2.05, 2.05, -2.8, 0.9, 3.4], "r²SCAN+rVV10": [2.34, 2.34, -5.9, -1.7, 1.3], "optB88-vdW": [1.97, 1.97, -1.9, 1.6, 4.0], "RPBE": [0.81, 0.81, 10.5, 11.8, 12.7], "log10_prefactor": 18.9}], "(Cp)*": [{"step": "(Cp)* → cyclo[CCHCHCHCH]* + H*", "values": "as above"}, {"step": "(Cp)* → CHCHCHCHCH*", "rev-vdW-DF2": [0.24, 1.07, 2.2, 4.1, 5.4], "r²SCAN+rVV10": [0.14, 1.08, 2.1, 4.0, 5.4], "optB88-vdW": [0.25, 1.09, 2.0, 3.9, 5.3], "RPBE": [1.15, 1.4, 3.4, 4.8], "bonds_at_the_saddle": "C–C 2.30 Å", "log10_prefactor": 13.5}], "CO*": [{"step": "CO* → CO(g)", "values": "as above"}, {"step": "CO* → C* + O*", "rev-vdW-DF2": [1.45, 2.74, -16.5, -11.6, -8.1], "r²SCAN+rVV10": [1.52, 2.84, -17.6, -12.5, -8.9], "optB88-vdW": [1.36, 2.79, -17.1, -12.0, -8.5], "RPBE": [2.04, 3.03, -19.7, -14.2, -10.3], "bonds_at_the_saddle": "C–O 1.86 Å", "log10_prefactor": 12.5}]}, "the_precursor_alone": {"about": "One dose and purge of the precursor on the clean face at 400 °C, in rev-vdW-DF2's simulation.", "gases_given_off_less_taken_up_per_nm2": {"CO(g)": 8.4, "CoCp(CO)2(g)": -4.2, "H2(g)": 3.5, "C2H2(g)": 2.4}, "left_on_each_nm2": {"CHCHC*": 3.2, "C2*": 1.1, "cyclo[CCCHCHCH]*": 0.4, "CHCHCCCH*": 0.35, "CHCHCHC*": 0.14}, "one_of_its_routes": "CoSi(s) + CoCp(CO)2(g) → Co2Si(s) + C2H2(g) + CHCHC* + 2 CO(g) + 1/2 H2(g)", "steps": [{"step": "CoCp(CO)2(g) → CoCp(CO)2*", "values": "as above"}, {"step": "CoCp(CO)2* → CoCp(CO)* + CO*", "values": "as above"}, {"step": "CoCp(CO)* → Co(Cp)* + CO*", "rev-vdW-DF2": [-0.64, 0.2, 10.7, 11.0, 11.3], "r²SCAN+rVV10": [-0.68, 0.31, 9.5, 10.0, 10.4], "optB88-vdW": [-0.66, 0.2, 10.6, 11.0, 11.3], "RPBE": [-0.76, 0.36, 8.9, 9.6, 10.1], "bonds_at_the_saddle": "Co–C 2.27 Å", "log10_prefactor": 12.8}, {"step": "Co(Cp)* → Co(cyclo[CCHCHCHCH])* + H*", "rev-vdW-DF2": [0.63, 0.87, 4.4, 5.8, 6.8], "r²SCAN+rVV10": [0.63, 0.87, 4.5, 5.9, 6.9], "optB88-vdW": [0.67, 0.96, 3.6, 5.1, 6.2], "RPBE": [0.76, 1.04, 2.7, 4.4, 5.6], "bonds_at_the_saddle": "C–H 1.75 Å", "log10_prefactor": 13.5}, {"step": "Co(cyclo[CCHCHCHCH])* → Co* + cyclo[CCHCHCHCH]*", "note": "Its lowest proposed path had no saddle. Any further barrier is the height of a pose on that path over the lowest one.", "rev-vdW-DF2": [1.32, 2.02, -6.6, -2.8, -0.1], "r²SCAN+rVV10": [1.53, 2.31, -9.6, -5.3, -2.3], "optB88-vdW": [1.29, 1.92, -5.5, -1.9, 0.6], "RPBE": [1.28, 1.76, -3.8, -0.5, 1.9], "log10_prefactor": 15.0}, {"step": "cyclo[CCHCHCHCH]* → cyclo[CCCHCHCH]* + H*", "values": "as above"}, {"step": "cyclo[CCCHCHCH]* → CHCHCCCH*", "values": "as above"}, {"step": "CHCHCCCH* → CHCHC* + CHC*", "values": "as above"}, {"step": "CHC* + H* → C2H2*", "values": "as above"}, {"step": "C2H2* → C2H2(g)", "values": "as above"}, {"step": "CO* → CO(g)", "times": "2", "values": "as above"}, {"step": "2 H* → H2*", "times": "1/2", "values": "as above"}, {"step": "H2* → H2(g)", "times": "1/2", "values": "as above"}, {"step": "Co* → Co(s)", "values": "as above"}, {"step": "2 CoSi(s) → Co2Si(s) + Si*", "reaction_energy_eV": {"rev-vdW-DF2": 0.94, "r²SCAN+rVV10": 0.9, "optB88-vdW": 0.84, "RPBE": 0.96}}, {"step": "Co(s) + Si* → CoSi(s)", "reaction_energy_eV": {"rev-vdW-DF2": -1.09, "r²SCAN+rVV10": -0.94, "optB88-vdW": -1.0, "RPBE": -1.05}}]}, "by_thermodynamics": {"about": "Each reactant's most favourable overall reaction by itself or with the film, whatever its rate, among the calculated solids and this network's gases, by rev-vdW-DF2's free energy at 300 °C.", "CoCp(CO)2": {"reaction": "3 CoSi(s) + CoCp(CO)2(g) → 2 Co2Si(s) + SiO2(s) + 23/4 C(s) + 5/4 CH4(g)", "electronic energy, and free energy at 200, 300 and 400 °C with each gas at 1 bar, in eV": {"rev-vdW-DF2": [-7.04, -6.59, -6.5, -6.4], "r²SCAN+rVV10": [-7.79, -7.34, -7.25, -7.15], "optB88-vdW": [-7.5, -7.05, -6.96, -6.86], "RPBE": [-5.27, -4.82, -4.73, -4.63]}, "agreement": "The functionals agree on the sign at 300 °C, where they differ by up to 2.52 eV, or 40% of its mean size."}, "SiH3N(CH3)2": {"reaction": "SiH3N(CH3)2(g) → 1/4 Si3N4(s) + 1/4 SiC(s) + H2(g) + 7/4 CH4(g)", "electronic energy, and free energy at 200, 300 and 400 °C with each gas at 1 bar, in eV": {"rev-vdW-DF2": [-2.97, -3.84, -4.0, -4.16], "r²SCAN+rVV10": [-3.24, -4.11, -4.27, -4.43], "optB88-vdW": [-3.0, -3.87, -4.04, -4.19], "RPBE": [-2.63, -3.5, -3.66, -3.82]}, "agreement": "The functionals agree on the sign at 300 °C, where they differ by up to 0.61 eV, or 15% of its mean size."}}, "decomposition_in_the_gas": {"method": "Single points in Gaussian bases in our DFT code, on PBE0-D3(BJ) structures, for the single steps that a search with the learned potential OrbMol-v2 found likeliest. Saddles have transition-state theory's rates, and bonds that break without one a ceiling, from rejoining at every collision. The rates are for 10 Pa of the vapour in 100 Pa of N2, and are forward ones alone, so less is lost where the products rejoin. Surfaces, chains and routes of several steps aren't counted, and can be far faster. Against 5 measured rates of silanes' and aluminium alkyls' eliminations at high pressure, the rates were off by a mean factor of 18.1 in ωB97M-V, 19.8 in PBE0-D3(BJ) and 86.0 in r²SCAN-D4. As free-energy barriers, in ωB97M-V, 8 differences between them of over 0.2 eV (0.68 on average) were 29% off, and 100% had the right sign. So ωB97M-V missed our pass mark (tenfold, with differences under 50% off and 85% right in sign). No transition metal's rate was checked, nor the slowing at low pressure. These rates aren't in the simulation.", "CoCp(CO)2": {"fastest_at_400_°C": "CoCp(CO)2 → CoCp(CO) + CO", "doubts": ["Some of these results are doubtful; see the notes after them."], "log10 of a ceiling on the calculated channels' forward rate per second at 200, 300 and 400 °C": {"ωB97M-V": [4.1, 5.4, 6.0], "PBE0-D3(BJ)": [2.8, 4.5, 5.5], "r²SCAN-D4": [-2.6, 1.0, 3.4], "ωB97M(2)": [-14.5, -8.8, -4.8], "CCSD(T)": [-1.1, 2.2, 4.2]}, "notes_on_the_results": {"doubts": ["The fastest channel, CoCp(CO)2 → CoCp(CO) + CO, needs a change of spin, so its real rate may be lower by many powers of ten.", "ωB97M-V's energy of CoCp(CO)2 → CoCp(CO) + CO is 66 kJ/mol below CCSD(T)'s 187 (both electronic), so the main value is unsure.", "The energy of CoCp(CO)2 → CoCp(CO) + CO by ωB97M(2) lies 108 kJ/mol outside the other functionals' 121 to 201 (all electronic). Either side may be wrong."]}}, "SiH3N(CH3)2": {"fastest_at_400_°C": "SiH3N(CH3)2 → SiHN(CH3)2 + H2", "log10 of the calculated channels' forward rate per second at 200, 300 and 400 °C": {"ωB97M-V": [-14.8, -9.8, -6.3], "PBE0-D3(BJ)": [-13.4, -8.7, -5.3], "r²SCAN-D4": [-12.9, -8.3, -4.9], "ωB97M(2)": [-15.8, -10.6, -7.0], "CCSD(T)": [-15.0, -10.0, -6.5]}}}}, "simulated_growth": {"about": "Simulated every 25 °C. Growth is the metal's atoms a nm² in the last cycle, and counts from 0.15. It's unlimited, as in chemical vapour deposition, if it's over 30 or if a dose of the precursor by itself still deposits over a quarter as much after 200 to 1,900 s of it, on the shared steps, which lack any traps or routes that this cycle's add. That deposit may then still be changing, by tenfold or more. What one reactant deposits otherwise is named at about that share, and etching is a net loss of the metal. Such rates assume an endless supply of gas. Self-limited growth needn't be saturated, since the cycle may clear the residues that stop a reactant by itself. A window is where growth is self-limited, the metal's share of the deposit is within 9 at.% of the film's, the precursor doesn't go on depositing with its residues, and no foreign solid is named. One is named only if it's favoured at the end of every dose (in unlimited growth, of the precursor's), among the elements and the incomplete set of compounds, nearly all binary, that were calculated. The face also has to hold over one atom a nm² of each of its foreign elements, even if only in whole ligands, so a solid may be favoured within a window too. Of several, the one that gains most for each of its atoms is named, though another may be more stable. All four functionals put every checked deposition from a halide, a carbonyl or RuO4 too far uphill, by about half of its enthalpy's mean size, so a lack of growth, or etching, may be false even where they agree.", "doubt": "Any metal from the precursor by itself grows at this compound face's rates, though it would soon cover the face, so such growth may be false. The precursor's carbon has no sink in the model's main runs, so any that stays shuts the face, and limits the growth by assumption. A lack of deposition by the precursor alone, or a window's upper end, is therefore no sign that it's stable. In the other limit, if its carbon can also become graphite with no barrier, which may be too easy, the precursor alone first goes on depositing at 425 °C in rev-vdW-DF2. Only bare C atoms and chains become graphite, so any other fragments can jam the face, and delay that by over 100 K.", "rev-vdW-DF2": {"outcomes": {"50 to 400 °C": "no growth of CoSi, with solid C favoured", "425 to 650 °C": "self-limited growth, off the film's composition, with solid C favoured"}, "°C": [100, 150, 200, 250, 300, 350, 400], "Co in a cycle": [0, 0, 0, 0, 0.011, 0, 0.15], "Si in a cycle": [0, 0, 0, 0, 0.021, 0, 0.29], "Co from the precursor alone, with no sink for its carbon": [0, 0, 0, 0, 0.023, 0, 0], "Co from the precursor alone, if its residues can form solids, and its carbon graphite, with no barrier": [0, 0, 0, 0, 0.025, 0, 0.0055], "still_changing_in_the_last_cycle": "300 °C", "earlier_cycles_that_did_grow_where_the_last_doesn't,_if_ten_or_more": {"325 °C": 10}, "C left in broken ligands by its first dose": [12, 9.6, 15, 18, 18, 17, 16], "at_400_°C_where_the_cycles_give_no_growth": {"left_on_each_nm2": {"Si*": 14, "CHCHCHC*": 2.5, "C2*": 1.3, "CHCHC*": 0.78}, "most_limiting_step": "C2H2* → C2H2(g), in the dose and purge of SiH3N(CH3)2. Its barrier on the bare face is 2.07 eV. Made ten times faster both ways, it raises the growth a few cycles later from 0.15 to 0.42, the most of 36 tried that pile up no residue. Over the last 20 of 200 more cycles the mean growth is 0.41 with that haste, and 0.15 without."}}, "r²SCAN+rVV10": {"outcomes": {"50 °C": "no growth of CoSi", "75 °C": "no growth of CoSi, with solid Si3N4 favoured", "100 to 425 °C": "no growth of CoSi, with solid C favoured", "450 to 475 °C": "no growth of CoSi, with solid SiC favoured", "500 to 550 °C": "no growth of CoSi, with solid C favoured", "575 to 650 °C": "self-limited growth, off the film's composition, with solid C favoured"}, "°C": [100, 150, 200, 250, 300, 350, 400], "Co in a cycle": [0, 0, 0, 0, 0, 0.0097, 0], "Si in a cycle": [0, 0, 0, 0, 0, 0.019, 0], "Co from the precursor alone, with no sink for its carbon": [0, 0, 0, 0, 0, 0, 0.021], "Co from the precursor alone, if its residues can form solids, and its carbon graphite, with no barrier": [0, 0, 0, 0, 0, 0, 0.022], "still_changing_in_the_last_cycle": "375 to 400 °C", "C left in broken ligands by its first dose": [9.1, 12, 12, 14, 17, 17, 17], "at_400_°C_where_the_cycles_give_no_growth": {"left_on_each_nm2": {"Si*": 15, "CHCHCHC*": 2.9, "CHCHC*": 1.5}, "most_limiting_step": "CHCHCHC* + CH* → CHCHCHCCH*, in the dose and purge of SiH3N(CH3)2. Its barrier on the bare face is 1.68 eV. Made ten times faster both ways, it raises the growth a few cycles later from 0.002 to 0.0033, the most of 22 tried that pile up no residue. Over the last 20 of 200 more cycles the mean growth is 0.0032 with that haste, and 0.0018 without."}}, "optB88-vdW": {"outcomes": {"50 °C": "no growth of CoSi, with solid Si3N4 favoured", "75 to 100 °C": "no growth of CoSi, with solid C favoured", "125 °C": "no growth of CoSi, with solid SiC favoured", "150 to 375 °C": "no growth of CoSi, with solid C favoured", "400 to 450 °C": "self-limited growth, off the film's composition, with solid C favoured", "475 to 550 °C": "self-limited growth, off the film's composition, with solid C favoured; the precursor by itself deposits more if its residues can form Co3C (which is unstable to its elements at 300 °C, and so stands for an impure film)", "575 to 650 °C": "self-limited growth, off the film's composition, with solid C favoured; a dose converts or removes nearly all of the main solid within reach, so the amounts may depend on that assumed depth; the precursor by itself deposits more if its residues can form Co3C (which is unstable to its elements at 300 °C, and so stands for an impure film)"}, "°C": [100, 150, 200, 250, 300, 350, 400], "Co in a cycle": [0, 0, 0, 0.01, 0, 0, 0.61], "Si in a cycle": [0, 0, 0, 0.021, 0, 0, 1.2], "Co from the precursor alone, with no sink for its carbon": [0, 0, 0, 0, 0.0051, 0, 0], "Co from the precursor alone, if its residues can form solids, and its carbon graphite, with no barrier": [0, 0, 0, 0, 0.0084, 0, 5.1], "still_changing_in_the_last_cycle": "275 °C", "C left in broken ligands by its first dose": [11, 7.9, 14, 17, 17, 16, 16], "at_375_°C_where_the_cycles_give_no_growth": {"left_on_each_nm2": {"Si*": 13, "CHCHCHC*": 3.5, "C2*": 0.27}, "most_limiting_step": "CHCHC* → CHC* + CH*, in the dose and purge of SiH3N(CH3)2. Its barrier on the bare face is 1.74 eV. Made ten times faster both ways, it raises the growth a few cycles later from 0.091 to 0.31, the most of 29 tried that pile up no residue. Over the last 20 of 200 more cycles the mean growth is 0.32 with that haste, and 0.091 without."}}, "RPBE": {"outcomes": {"50 °C": "no growth of CoSi", "75 to 300 °C": "no growth of CoSi, with solid C favoured", "325 to 400 °C": "self-limited growth, off the film's composition, with solid C favoured", "425 to 650 °C": "self-limited growth, off the film's composition"}, "°C": [100, 150, 200, 250, 300, 350, 400], "Co in a cycle": [0, 0, 0, 0, 0.065, 0.94, 2.9], "Si in a cycle": [0, 0, 0, 0, 0.13, 1.9, 5.7], "Co from the precursor alone, with no sink for its carbon": [0.0062, 0, 0, 0.0054, 0.0059, 0.0053, 0.01], "Co from the precursor alone, if its residues can form solids, and its carbon graphite, with no barrier": [0.0062, 0, 0.0094, 0.024, 0, 2.9, 16], "still_changing_in_the_last_cycle": "125 °C", "C left in broken ligands by its first dose": [7.3, 6.8, 11, 12, 13, 13, 10], "at_300_°C_where_the_cycles_give_no_growth": {"left_on_each_nm2": {"Si*": 13, "CHCHCCCH*": 1.2, "CHCHC*": 0.88, "cyclo[CCCHCHCH]*": 0.64}, "most_limiting_step": "CHC* + H* → C2H2*, in the dose and purge of SiH3N(CH3)2. Its barrier on the bare face is 0.52 eV. Made ten times faster both ways, it raises the growth a few cycles later from 0.065 to 0.17, the most of 23 tried that pile up no residue. Over the last 20 of 200 more cycles the mean growth is 0.16 with that haste, and 0.065 without."}}, "rev-vdW-DF2, if every adsorbate crowds every other": {"50 to 75 °C": "no growth of CoSi", "100 to 425 °C": "no growth of CoSi, with solid C favoured", "450 °C": "unlimited growth, off the film's composition, with solid C favoured", "475 to 500 °C": "unlimited growth, off the film's composition, with solid C favoured; the precursor by itself deposits more if its residues can form Co3C (which is unstable to its elements at 300 °C, and so stands for an impure film)", "525 °C": "unlimited growth, off the film's composition; the precursor by itself deposits more if its residues can form Co3C (which is unstable to its elements at 300 °C, and so stands for an impure film)", "550 to 650 °C": "no growth of CoSi; the precursor by itself deposits more if its residues can form Co3C (which is unstable to its elements at 300 °C, and so stands for an impure film)"}}, "one_simulated_cycle": {"about": "Cycle 21 of rev-vdW-DF2's simulation at 425 °C, on each nm². Only the largest amounts are given.", "doses": [{"dose": "CoCp(CO)2", "gases_given_off_less_taken_up": {"CO(g)": 1.1, "C2H2(g)": 0.83, "CoCp(CO)2(g)": -0.57, "H2(g)": 0.029}, "left_after_its_purge": {"Si*": 13, "C2*": 2.9, "CHCHCHC*": 1.4, "CHCHC*": 1.0, "cyclo[CCCHCHCH]*": 0.11, "CHCHCCCH*": 0.1}, "change_in_solids": {"CoSi2(s)": 0.57}}, {"dose": "SiH3N(CH3)2", "gases_given_off_less_taken_up": {"H2(g)": 3.3, "SiH3N(CH3)2(g)": -1.1, "C2H2(g)": 0.93, "HCN(g)": 0.69, "CH3NCH2(g)": 0.44}, "left_after_its_purge": {"Si*": 14, "C2*": 3.1, "CHCHCHC*": 1.4, "CHCHC*": 0.44, "cyclo[CCCHCHCH]*": 0.1, "CHCHCCCH*": 0.091}, "change_in_solids": {}}]}, "simulated_window_up_to_400_°C": {"rev-vdW-DF2": "none", "r²SCAN+rVV10": "none", "optB88-vdW": "none", "RPBE": "none", "agreement": "No functional has one.", "rev-vdW-DF2, if every adsorbate crowds every other": "none", "self-limited growth, without the window's other conditions": {"rev-vdW-DF2": "none", "r²SCAN+rVV10": "none", "optB88-vdW": "400 °C", "RPBE": "325 to 400 °C"}}}